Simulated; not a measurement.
{"formula": "C14H14Cl2N4Pb", "space_group": "P2/c", "property": "refractive index and optical absorption", "method": {"name": "r²SCAN+rVV10 by independent particles, moved to HSE06's gap, without excitons, local fields, phonons or spin–orbit coupling", "program": "dft", "known_error": "In our tests on 54 crystals with direct gaps over 1.2 eV, it missed the refractive index measured below the gap by 3% on average, while Abbe numbers were about a quarter too high, and absorption near the edge was often only half the measured."}, "notes": ["Local fields would lower the index and the absorption most for light polarised perpendicular to its layers. In our tests on four layered semiconductors, that index less the one within the layers was 0.2 to 0.6 too high, so a large birefringence may be half the real one, and a small one many times too small or of the wrong sign. If p, d or f levels of Pb form a band edge, spin–orbit coupling mixes them, which can brighten a weak or forbidden transition, though not one that parity forbids, and can shrink the spread between polarisations.", "The onsets share the error of HSE06's gap. In our tests on 150 semiconductors to which it gave 1 to 4 eV, HSE06 missed the measured gap by 0.3 eV on average, and was up to about 1 eV too narrow in ionic ones.", "In our tests on five halides of Tl or Pb, HSE06's gap with the coupling was 0.4 to 1.0 eV narrower than the measured one.", "Coordinates of k are in the reciprocal axes of the conventional cell.", "The remaining notes are on the crystal's structure and ground state.", "Without spin–orbit coupling, the gap in r²SCAN+rVV10 of a halide of Tl or Pb is typically about 10% too narrow."], "caution": "Some of these results are doubtful; see the notes after them.", "values": {"refractive_index_at_long_wavelengths": 1.87, "electronic_permittivity": 3.49, "refractive_index_at_589_nm": 1.96, "refractive_index_at_589_nm_by_polarisation": {"along b": 1.82, "at 21° from c": 1.88, "at 14° from a": 2.17}, "birefringence_at_long_wavelengths": 0.262, "birefringence_at_589_nm": 0.353, "abbe_number": 9.7, "onset_of_direct_absorption_at_1_per_μm_eV": 2.92, "onset_above_band_gap_eV": 0.07, "onset_of_direct_absorption_at_10_per_μm_eV": 3.6, "direct_absorption_at_589_nm_per_μm": 0, "efficiency_of_an_ideal_solar_cell_0.5_μm_thick_by_direct_absorption_percent": 4.0}, "structure": {"cell": {"a": 12.891, "b": 4.008, "c": 15.9, "beta": 97.18}, "sites": [["Pb", "2e", 0, 0.0159, 0.25], ["C", "4g", 0.1484, 0.0441, 0.0837], ["C", "4g", 0.22, 0.0201, 0.5276], ["C", "4g", 0.2522, 0.2118, 0.6928], ["C", "4g", 0.312, 0.191, 0.5559], ["C", "4g", 0.3281, 0.2849, 0.6415], ["C", "4g", 0.3666, 0.1568, 0.4072], ["C", "4g", 0.3875, 0.276, 0.4968], ["N", "4g", 0.1634, 0.0511, 0.6648], ["N", "4g", 0.4658, 0.4592, 0.5281], ["H", "4g", 0.0762, 0.1764, 0.0628], ["H", "4g", 0.2017, 0.0612, 0.9627], ["H", "4g", 0.2607, 0.2877, 0.7589], ["H", "4g", 0.293, 0.2636, 0.3771], ["H", "4g", 0.3566, 0.1138, 0.9058], ["H", "4g", 0.3982, 0.4185, 0.6662], ["H", "4g", 0.4304, 0.2248, 0.372], ["Cl", "4g", 0.0955, 0.4734, 0.8635]], "relaxed_in": "r²SCAN+rVV10", "starting_structure": "a measured one from the Crystallography Open Database"}, "ground_state": {"method": "r²SCAN+rVV10", "program": "dft", "energy_above_hull_meV_per_atom": 223, "magnetic_order": "none"}, "notes_on_the_results": {"notes": ["Every transition is moved up by 0.80 eV, which makes the least direct gap 2.90 eV, as in HSE06. The band gap in HSE06 is 2.85 eV, and without phonons nothing is absorbed between the two.", "The transition across r²SCAN+rVV10's least direct gap, at a point near k = (0, 0.14, 0), is weak: its Kane energy 2|p|²/m is 0.07 eV, as a mean over polarisations. That is summed over the 2 transitions within about 0.03 eV of the lowest. The first transition at that point whose mean Kane energy is 1 eV or more lies 0.73 eV higher.", "Some polarisation reaches 1 per μm at 2.90 eV, but from 3.34 to 3.56 eV none does, and only at 4.20 eV do they all. The first polarisation lies at 32° from a and the last at 11° from a, 44° apart. In between, the strongest absorption falls back to 0.00 per μm, at 3.50 eV.", "Up to 10 eV, the mean ε₂, smoothed by 0.1 eV, has 6 peaks, of which the lowest in energy and the most prominent are 0.32 at 3.0 eV, 8.5 at 3.7 eV, 3.2 at 5.6 eV and 5.3 at 6.3 eV.", "Sunlight (AM1.5G) offers 2.8 mA/cm² above the band gap of 2.85 eV, of which a film 500 nm thick on a mirror, with no reflection at its front, absorbs 1.7 by direct transitions. With only the radiative loss of a perfect absorber with that gap, a film's efficiency would be 4.0%.", "A weaker band lies below the main absorption, and the onset at 1 per μm may be either's."]}, "run_times": {"this_property": ["HSE06 single point with band energies (70 atoms, 15 k-points, bands at 8 k-points): 43 s on 32 vCPUs (AMD EPYC).", "r²SCAN+rVV10 single point with independent-particle optics (70 atoms, 24 k-points, 303 bands, k·p interpolation between the k-points): 75 s on 16 vCPUs (AMD EPYC).", "r²SCAN+rVV10 single point with independent-particle optics (70 atoms, 24 k-points, 1 k-point for the optics, 94 empty bands): 42 s on 16 vCPUs (AMD EPYC).", "Together these used 54 vCPU-minutes."]}}